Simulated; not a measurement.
{"formula": "CuSc2InS4", "space_group": "Cmcm", "property": "orbital make-up of the electronic states", "method": {"name": "r²SCAN, with Löwdin's projections of the states", "program": "our DFT code", "known_error": "In our tests on 61 crystals, our DFT code and VASP agreed within 0.05 eV on a centre and 1 point on a share nine times in ten, but another choice of orbitals often changes a share by 10 to 60% of itself, and typically moves a centre by 0.1 eV, or by 0.3 for an early metal's d and 0.7 for a metal's p."}, "notes": ["Our DFT code projects the states on free atoms' orbitals, made orthogonal by Löwdin's method, and our own script averages over energy, so counts and shares are approximate.", "A shell's centre is the mean energy of the middle 80% of its filled states, over all its element's atoms, and its marks are the means around their 10% and 90% points. Its count includes its share of the bonds, so a formally empty shell has one too.", "Energies are from the valence-band top, and states are counted down to −12 eV, or −17 for Sc 3d, In 5s, In 5p and S 3p. A shell may have gaps between its marks, so its centre is a mean and needn't be a level. Weight in a distant band can pull a mark far out, and the centre too.", "The shares of the highest filled and the lowest empty state are means over any states that are degenerate with them. Those within 0.3 eV can differ, since a flatter band nearby can outweigh that state.", "The rest of the states lies in shells that aren't named, such as most elements' outer s, or in no orbital, as between the atoms. Most metals' empty p shells aren't projected on, so their neighbours' counts and shares take in part of that weight.", "The d shell of Sc is wide enough to take in part of the neighbours' states, so its weight in the filled states can be too high.", "These states are calculated without spin–orbit coupling, which would split In 5p.", "The remaining notes are on the crystal's structure and ground state.", "r²SCAN puts Cu's and Ag's filled d levels too high, so such a compound's gap is typically 0.6 to 1.1 eV too narrow, and can close."], "values": {"filled_shells": {"Cu 3d": {"electrons_per_atom": 9.7, "centre_eV": -2.94, "lower_mark_eV": -4.8, "upper_mark_eV": -1.6}, "Sc 3d": {"electrons_per_atom": 1.6, "centre_eV": null, "lower_mark_eV": null, "upper_mark_eV": -1.5}, "In 5s": {"electrons_per_atom": 1.8, "centre_eV": -3.23, "lower_mark_eV": -6.5, "upper_mark_eV": -0.8}, "In 5p": {"electrons_per_atom": 1.0, "centre_eV": null, "lower_mark_eV": null, "upper_mark_eV": -2.3}, "S 3p": {"electrons_per_atom": 4.8, "centre_eV": -3.99, "lower_mark_eV": -5.9, "upper_mark_eV": -1.8}}, "shares_within_0.3_eV_of_the_valence_band_top_percent": {"S 3p": 42, "In 5s": 23, "Cu 3d": 15, "Sc 3d": 14, "the rest": 6}, "shares_within_0.3_eV_of_the_conduction_band_bottom_percent": {"Sc 3d": 79, "S 3p": 10, "In 5p": 2, "In 5s": 2, "Cu 3d": 1, "the rest": 7}, "shares_of_the_highest_filled_state_percent": {"S 3p": 44, "In 5s": 24, "Cu 3d": 13, "Sc 3d": 12, "the rest": 6}, "shares_of_the_lowest_empty_state_percent": {"Sc 3d": 82, "S 3p": 6, "In 5p": 4, "the rest": 7}}, "structure": {"cell": {"a": 3.753, "b": 12.985, "c": 13.232}, "sites": [["Cu", "4c", 0, 0.1678, 0.25], ["Sc", "8f", 0, 0.3671, 0.5633], ["In", "4c", 0, 0.8912, 0.25], ["S", "4a", 0, 0, 0], ["S", "4c", 0, 0.5671, 0.25], ["S", "8f", 0, 0.2609, 0.105]], "relaxed_in": "r²SCAN", "starting_structure": "a calculated one from the Alexandria database"}, "ground_state": {"method": "r²SCAN", "program": "our DFT code", "energy_above_hull_meV_per_atom": 77, "magnetic_order": "none"}, "notes_on_the_results": {"notes": ["Part of Sc 3d lies far down, among the s bands, which pull its lower mark down to −10.2 eV, and can pull its centre too, which comes out at −3.97 eV, so neither is given as a value.", "Part of In 5p lies far down, among the s bands, which pull its lower mark down to −14.0 eV, and can pull its centre too, which comes out at −6.38 eV, so neither is given as a value."]}, "run_times": {"this_property": ["Our DFT code, r²SCAN single point with density of states (16 atoms, 192 k-points, 1,125-point k-mesh for the density of states): 44 s on 16 vCPUs (AMD EPYC)."]}}